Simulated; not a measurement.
{"formula": "CaAs2", "space_group": "P2_1/m", "property": "relaxed structure and formation energy", "method": {"name": "r²SCAN", "program": "dft", "known_error": "On compounds other than oxides and halides in our tests, it missed measured formation enthalpies by 0.06 eV per atom and volumes by 1.6% on average. Its competing phases and elements may have used any of our builds. Put on one zero, their energies agreed within 0.13 meV per atom in nine of ten, but about one magnetic run in fifty ended in another state."}, "notes": ["A learned potential took the relaxation's first steps, and DFT finished it. No distortion of lower symmetry was looked for, except any that an order of spins or orbitals brings, so the crystal may be unstable against one.", "The hull is built from a list of measured and predicted phases of these elements, in the same method. Most of those were relaxed by a learned potential and then loosely by DFT, which in a few left the potential's cell as it was.", "A label such as As1 counts that element's sites, in the structure's order.", "The formation energy is relative to fcc Ca and black As (not its usual form)."], "caution": "Some of these results are doubtful; see the notes after them.", "structure": {"cell": {"a": 4.428, "b": 3.755, "c": 8.433, "beta": 98.64}, "sites": [["Ca", "2e", 0.1166, 0.25, 0.2231], ["As", "2e", 0.4288, 0.25, 0.9008], ["As", "2e", 0.6765, 0.25, 0.4806]], "relaxed_in": "r²SCAN", "before_relaxation": {"source": "a calculated one from the Alexandria database", "space_group": "P2_1/m", "cell": {"a": 4.436, "b": 3.822, "c": 8.377, "beta": 99.49}, "sites": [["Ca", "2e", 0.1079, 0.25, 0.2176], ["As", "2e", 0.4339, 0.25, 0.897], ["As", "2e", 0.6771, 0.25, 0.479]]}}, "values": {"formation_energy_eV_per_atom": -0.86, "energy_above_hull_meV_per_atom": 19, "cohesive_energy_eV_per_atom": 3.47, "band_gap_eV": 0.0, "states_at_fermi_level_per_eV_per_atom": 0.008, "unenhanced_sommerfeld_coefficient_mJ_per_K2_per_mol_of_atoms": 0.02, "density_g_per_cm3": 4.55, "volume_Å3_per_atom": 23.1, "magnetic_order": "none", "dimensions_of_bonding": 3, "is_polar": false, "nearest_neighbours_Å": {"As–As": 2.5, "Ca–As": 3.04}, "neighbours": {"Ca": "9 As at 3.04 to 3.23 Å [1 more As at 3.76 Å]", "As1": "2 As at 2.53 Å (96° apart) and 5 Ca (2 at 3.05, 2 at 3.11 and 1 at 3.23 Å)", "As2": "2 As at 2.50 Å (98° apart) and 4 Ca (1 at 3.04, 1 at 3.13 and 2 at 3.15 Å)"}, "shortest_distances_of_other_pairs_Å": {"Ca–Ca": 3.75}, "lowest_mixture_of_other_formulas": [{"formula": "CaAs3", "space_group": "P-1", "share_of_atoms": 0.667, "formation_energy_eV_per_atom": -0.675, "structure_is_from": "the Materials Project"}, {"formula": "CaAs", "space_group": "P-62m", "share_of_atoms": 0.333, "formation_energy_eV_per_atom": -1.288, "structure_is_from": "the Materials Project"}], "energy_above_that_mixture_meV_per_atom": 19}, "notes_on_the_results": {"notes": ["The states at the Fermi level are averaged over about 0.1 eV. The mesh of k-points doesn't resolve so few, so they and the Sommerfeld coefficient are only rough.", "Through its 9 As, Ca shares faces with 4 Ca, edges with 8 Ca, and corners with 4 Ca.", "Learned potentials relaxed some other structures of this formula and put them higher, and DFT didn't calculate them, so one may still be lower.", "No moments survive from a start with parallel spins.", "It has no gap, as the valence and conduction bands overlap, by at least 0.12 eV.", "Its bands, in r²SCAN, touch or overlap only slightly, and that functional can close a real gap."]}, "run_times": {"relaxation_and_ground_state": ["The learned potential PET-MAD, first guess at the structure, which DFT may not use (6 atoms): 9 s on 4 vCPUs (Intel Xeon).", "r²SCAN single point, 4 runs (6 atoms): from 6 s (105 k-points, light settings) to 12 s (64 k-points, spin-polarised) on 4 vCPUs (AMD EPYC), summing to 37 s.", "r²SCAN relaxation (6 atoms, 270 k-points, 7 steps): 13 s on 16 vCPUs (AMD EPYC).", "r²SCAN single point with band energies, 2 runs (6 atoms, 144 k-points): 8 s (bands at 258 k-points) and 21 s (bands at 1,567 k-points) on 16 vCPUs (AMD EPYC).", "r²SCAN single point with band energies, 2 runs (6 atoms, 144 k-points): 6 s (bands at 11 k-points) and 7 s (bands at 28 k-points) on 4 vCPUs (AMD EPYC).", "Together these used 15 vCPU-minutes."]}}